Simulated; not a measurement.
{"formula": "Ca3Fe2Si3O12", "space_group": "Ia-3d", "property": "the elastic constants, and the bulk, shear and Young's moduli", "method": {"name": "small strains, starting from the crystal as relaxed in vdW-DF3-opt2", "program": "VASP 6.6.1", "run_in": "vdW-DF3-opt2", "as_run": ["VASP strained the relaxed crystal, in vdW-DF3-opt2."], "in_general": "The cell is strained slightly along each independent direction, its atoms are relaxed, and the elastic constants are read from the stresses, in the ground state's own method and magnetic order. The moduli are Hill's means for a dense polycrystal at 0 K. They say how a perfect crystal gives at first, and nothing of when it yields or breaks. Our DFT code, VASP or ABINIT gives the forces and stresses, and our own scripts fit the constants to them. Outside our DFT code they also relax the atoms, and they correct VASP's stress for its cutoff."}, "notes": ["VASP strained the relaxed crystal, in vdW-DF3-opt2."], "structure": {"cell": {"a": 12.081}, "sites": [["Ca", "24c", 0.125, 0, 0.25], ["Fe", "16a", 0, 0, 0], ["Si", "24d", 0.375, 0, 0.25], ["O", "96h", 0.039, 0.0503, 0.6557]], "relaxed_in": "vdW-DF3-opt2", "starting_structure": "a measured one from the Crystallography Open Database"}, "values": {"bulk_modulus_in_GPa": 146, "shear_modulus_in_GPa": 80, "Young's_modulus_in_GPa": 204}, "notes_on_the_results": {"notes": ["Elastic constants in GPa (atoms relaxed under strains of about 1%, averaged over magnetic domains): C₁₁ = 263, C₁₂ = 87.6, C₄₄ = 75.7.", "A polycrystal, by Hill's mean: bulk modulus 146 GPa, shear modulus 80.3 GPa, Young's modulus 204 GPa, Poisson's ratio 0.27."]}, "run_times": {"this_calculation": ["The learned potential PET-OMat, finite-difference Hessian to precondition DFT's relaxation, 5 runs (80 atoms): 22 to 40 s each on 4 vCPUs (AMD EPYC), summing to 2.6 min.", "VASP, vdW-DF3-opt2 relaxation in a fixed cell for the elastic constants, 5 runs (80 atoms, 4×4×4 k-mesh, spin-polarised, 3 steps): 72 min to 3.0 h each on 32 vCPUs, summing to 12 h.", "Together these used 369 vCPU-hours."]}}